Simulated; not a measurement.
{"formula": "La2Cu2O2TeS", "space_group": "P4mm", "property": "doping limits", "method": {"name": "r²SCAN supercells of the charged native defects, at one k-point, corrected for their size, and set against HSE06's band edges", "program": "VASP 6.6.1, with our DFT code for the band edges and the permittivity, and pydefect 0.10.1 for the correction", "known_error": "Where two crystals' limits differed by 0.75 eV or more, the one with the lower value had reached the higher measured carrier density in 26 of 26 p-type pairs, mostly against three oxides, and 36 of 47 n-type ones, and in wide gaps the limits can be too hopeful by 0.7 eV or more."}, "notes": ["A limit is the Fermi level at which the first of these native defects costs nothing, and says nothing of whether a dopant dissolves or is shallow.", "The remaining notes are on the crystal's structure and ground state.", "r²SCAN puts Cu's and Ag's filled d levels too high, so such a compound's gap is typically 0.6 to 1.1 eV too narrow, and can close.", "With spin–orbit coupling a gap in r²SCAN is usually too narrow, so it needn't be nearer the real one than the gap without."], "structure": {"cell": {"a": 4.075, "c": 9.011}, "sites": [["La", "1a", 0, 0, 0], ["La", "1b", 0.5, 0.5, 0.2725], ["Cu", "2c", 0.5, 0, 0.6798], ["O", "2c", 0.5, 0, 0.1371], ["Te", "1a", 0, 0, 0.488], ["S", "1b", 0.5, 0.5, 0.8194]], "relaxed_in": "r²SCAN", "starting_structure": "a calculated one from the Open Quantum Materials Database"}, "values": {"host_band_gap_eV": 2.3, "p_type_limit_above_valence_band_eV": -0.43, "n_type_limit_below_conduction_band_eV": 1.79, "growth_for_these_limits": "the best for each doping", "are_only_lower_bounds": true}, "ground_state": {"method": "r²SCAN", "program": "our DFT code", "energy_above_hull_meV_per_atom": 25, "magnetic_order": "none"}, "notes_on_the_results": {"notes": ["The limits are from vacancies of La, Cu, O, Te and S; interstitial La, Cu, O, Te and S; the antisites O on La, O on Cu, S on La, S on Cu, Te on La, Te on Cu, La on O, La on S, La on Te, La on Cu, Cu on O, Cu on S, Cu on Te and Cu on La. Net charges are in brackets, with any spin. With its electrons paired, each is taken at its usual charges, or, if it has none, at growing charges of both signs, up to one that is too great for it, and beyond 4 only as far as its ions' full charges lead. Unpaired electrons are tried where one of those states has a level for them. A listed state needn't be the defect's stable one anywhere in the gap, and at a high charge may include carriers that the host traps beside it. The supercell has 64 atoms, and its images lie 11.5 Å apart. There, at one mean-value k-point, away from Γ, VASP relaxed 192 defect structures with PBEsol, and then, with r²SCAN, each defect's best at each charge that it held. A relaxation stops, often at its first step in the second functional, once it is predicted to gain under 4 meV more in the first or 8 meV in the second, and that gain is counted. One that runs out of steps may have up to 50 meV left. The size correction (after Kumagai and Oba) uses a static permittivity of 17 to 23 by axis.", "Aligned by the mean electrostatic potential, HSE06's valence-band top lies 0.49 eV below r²SCAN's, and its conduction-band bottom 0.20 eV above r²SCAN's, whose gap is 1.62 eV with the supercell's settings. These values leave out spin–orbit coupling, which narrows the ground state's gap by 0.13 eV. The chemical potentials are bounded by the crystal's competing phases, calculated in our DFT code with r²SCAN at 0 K, and by O₂ at 1000 K and 1 bar, with free energies from CODATA and the NIST-JANAF tables. Any lower form of its own formula is ignored. These energies put the crystal 25 meV per atom above its competing phases of other formulas, which is within the functional's error, so it is taken as level with them, which narrows the chemical potentials' range or fixes them.", "p-type limit: −0.43 eV, counted from the valence-band top into the gap, and so inside the band. Only with the Fermi level there would interstitial Cu (+) cost nothing. This is with chemical potentials, counted from the elements at 0 K, of −5.90 eV for La, 0.00 eV for Cu, −2.33 eV for O, −0.22 eV for Te and −0.84 eV for S, in equilibrium with elemental Cu, solid Cu₇Te₄ from OQMD, solid La₂O₂S from the Materials Project, solid La₂O₂(SO₄) from the Materials Project and solid LaCuOS from the Materials Project.", "In that growth, with the Fermi level at the valence-band top, the formation energies, in the order in which the donors would pin it, are 0.43 eV for interstitial Cu (+), 1.24 eV for the Te vacancy (2+), 1.96 eV for the O vacancy (2+), 3.64 eV for Cu on O (3+), 1.26 eV for Te on La (+), 7.17 eV for La on S (5+), 4.43 eV for interstitial La (3+), 1.60 eV for Cu on Te (+), 8.45 eV for La on Te (5+), 6.81 eV for La on S (4+, spin 1/2), 1.72 eV for Cu on S (+), 9.74 eV for La on O (5+), 7.85 eV for La on Te (4+, spin 1/2), 4.06 eV for La on Cu (2+), 4.24 eV for Cu on O (2+, spin 1/2), 2.17 eV for the Te vacancy (+, spin 1/2), 7.05 eV for La on S (3+, spin 1), 7.59 eV for La on Te (3+), 10.16 eV for La on O (4+, spin 1/2), 2.62 eV for the O vacancy (+, spin 1/2), 5.43 eV for interstitial La (2+, spin 1/2), 2.76 eV for Te on Cu (+), 10.82 eV for La on O (3+), 7.70 eV for La on S (2+, spin 1/2), 7.84 eV for La on Te (2+, spin 1/2), 4.34 eV for S on La (+), 4.90 eV for Cu on O (+), 4.98 eV for La on Cu (+, spin 1/2), 12.29 eV for La on O (2+, spin 1/2), 8.67 eV for La on S (+, spin 1), 9.28 eV for La on Te (+) and 13.71 eV for La on O (+). Where a defect costs more at a greater charge, by these energies it never takes that charge with the Fermi level in the gap. Interstitial Cu (+) has 1 S at 2.16 Å and 4 Cu at 2.53 to 2.57 Å.", "n-type limit: 1.79 eV, counted from the conduction-band bottom into the gap. With the Fermi level there, the Cu vacancy (−) costs nothing. This is with chemical potentials, counted from the elements at 0 K, of −4.78 eV for La, 0.00 eV for Cu, −3.36 eV for O, −0.22 eV for Te and −1.01 eV for S, in equilibrium with elemental Cu, solid Cu₇Te₄ from OQMD, solid La₂O₂S from the Materials Project, solid La₂O₂Te from the Materials Project and solid LaCuTeS from the Materials Project.", "In that growth, with the Fermi level at the conduction-band bottom, the formation energies, in the order in which the acceptors would pin it, are −1.79 eV for the Cu vacancy (−), −2.15 eV for the La vacancy (3−), −1.35 eV for O on Cu (3−), −1.19 eV for S on La (4−, spin 1/2), −1.37 eV for Te on La (5−), −1.37 eV for S on La (5−), −1.00 eV for Te on La (4−, spin 1/2), −0.64 eV for Te on La (3−), −0.40 eV for Cu on La (2−), −0.84 eV for O on La (5−), −0.10 eV for O on La (4−, spin 1/2), 0.12 eV for interstitial O (2−), 0.26 eV for S on La (3−), 0.63 eV for O on La (3−), 0.64 eV for the S vacancy (3−, spin 1/2), 0.55 eV for O on Cu (2−, spin 1/2), 0.59 eV for interstitial S (2−), 1.23 eV for the Te vacancy (3−, spin 1/2), 1.31 eV for Cu on Te (3−), 1.37 eV for Cu on S (3−), 0.94 eV for the S vacancy (2−, spin 1), 1.21 eV for Cu on Te (2−, spin 1/2), 1.23 eV for Te on La (2−, spin 1/2), 1.24 eV for the Te vacancy (2−), 1.34 eV for Cu on S (2−, spin 1/2), 0.74 eV for Cu on La (−, spin 1/2), 1.61 eV for interstitial Te (2−), 0.83 eV for O on Cu (−), 1.32 eV for interstitial O (−, spin 1/2), 1.38 eV for the S vacancy (−, spin 1/2), 2.80 eV for S on La (2−, spin 1/2), 1.50 eV for Cu on S (−), 1.55 eV for the Te vacancy (−, spin 1/2), 1.64 eV for interstitial S (−, spin 1/2), 1.90 eV for Cu on Te (−), 2.33 eV for interstitial Te (−, spin 1/2), 2.34 eV for Te on La (−), 7.77 eV for La on Te (3−), 9.53 eV for La on S (3−), 7.75 eV for La on Te (2−, spin 1/2), 12.86 eV for La on O (3−), 4.68 eV for S on La (−), 9.36 eV for La on S (2−, spin 1/2), 12.91 eV for La on O (2−, spin 1/2), 9.05 eV for La on S (−) and 13.05 eV for La on O (−, spin 1). Where a defect costs more at a greater charge, by these energies it never takes that charge with the Fermi level in the gap. For a lower form of O on La (5−), a lower form of La on S (−), La on Te (−) and a lower form of La on Te (3−) there is only a rough estimate from PBEsol, by which each would pin the Fermi level later. Around the Cu vacancy (−), its 2 nearest S (at first 2.39 Å away) move about 0.1 Å outwards, its 2 nearest Te (at first 2.67 Å away) move about 0.1 Å inwards, and its 4 nearest Cu (at first 2.88 Å away) move by under 0.05 Å on average.", "The S vacancy (2+), the S vacancy (+), O on La (+), O on Cu (+), S on La (3+), S on La (2+), S on Cu (3+), S on Cu (+), S on Cu (2+), Te on La (3+), Te on La (2+), Te on Cu (3+), Te on Cu (2+), Cu on S (3+), Cu on S (2+), Cu on Te (3+), Cu on Te (2+) and O on La (−) are left out, since each doesn't hold that charge here, and takes electrons from the valence band or from distant atoms. Cu on O (−) is left out, since it doesn't hold that charge here, and gives electrons to the conduction band or to distant atoms. La on Te (4−) is left out, since it gave no energy, so a limit may in truth lie deeper in the gap. Whether a defect holds a charge was tested only in PBEsol or r²SCAN, so a state that is left out might be held with the Fermi level between r²SCAN's band edge and HSE06's. The p-type limit lies beyond r²SCAN's own band edge, so such a state could pin the Fermi level sooner. One of the runs for each of O on La (+), La on Te (5+), O on La (3−), S on La (5−), La on O (2−, spin 1/2), La on Te (−) and La on Te (3−) gave no usable energy, so a cheaper form may have been missed. A hole or an electron in a wide orbital that is made of a band's own states is taken to move with that band's edge from r²SCAN to HSE06. The formation energies above include that change, which is 0.49 eV for the Te vacancy (+, spin 1/2), 0.98 eV for S on La (+), 0.49 eV for O on Cu (2−, spin 1/2), 0.98 eV for S on La (−) and 0.49 eV for S on La (2−, spin 1/2)."]}, "run_times": {"this_property": ["Our DFT code, r²SCAN single point (8 atoms, 64 k-points): 10 s on 4 vCPUs (AMD EPYC).", "Our DFT code, HSE06 single point with band energies (8 atoms, 64 k-points, bands at 1 k-point): 45 s on 16 vCPUs (AMD EPYC).", "Our DFT code, r²SCAN single point with band energies (8 atoms, 128 k-points, bands at 4 k-points): 12 s on 4 vCPUs (AMD EPYC).", "Our DFT code, r²SCAN DFPT Γ-point phonons, permittivity and Born charges with their ground state (8 atoms, 100 k-points, 324-point k-mesh for the density and further k-points of its own for the field's response): 37 s on 16 vCPUs (AMD EPYC).", "pydefect, finite-size charge corrections, 268 runs: 1 to 5 s each on 4 vCPUs, summing to 10 min.", "Its runs, timed or not, include those on the perfect crystal, and any on an element, but not those behind its hull of competing phases."]}}